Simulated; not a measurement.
{"series": "Loss of NEt2 from Ge(NEt2)Z3 as a radical, in the gas", "what_changes": "the ligand Z, which stays", "about": "These values are gathered from the members' own records, and the series may have further members that aren't given here. A pair of members is compared in the methods that have both. The methods disagree on it if two put it in opposite orders, each by more than any stated margin, and it's otherwise too close to tell if one is within that margin. Signs are counted likewise. A percentage is null where the mean size is within the margin. Agreement between methods doesn't show that they're right.", "quantities": [{"quantity": "the reaction's enthalpy at 298 K, in kJ/mol", "methods_and_checks": ["Single points, in Gaussian bases, on PBE0-D3(BJ) structures, with shared vibrational and spin–orbit terms. CCSD(T) is in a triple-zeta basis, with MP2's correction to quadruple zeta. A member may never have been made. The check that follows covers only the members that are marked as within it. On 36 measured main-group bond enthalpies (nearly all to H, halogens or alkyls, and none of them to Ga or In), ωB97M-V is off by a mean of 10 kJ/mol (3.1%), and passes the marks that were set beforehand."], "members": [{"member": "GeH3(NEt2) (Z = H)", "ωB97M-V": 285.3, "PBE0-D3(BJ)": 274.8, "r²SCAN-D4": 259.7, "ωB97M(2)": 297.0, "CCSD(T)": 296.3}, {"member": "GeMe3(NEt2) (Z = Me)", "ωB97M-V": 308.4, "PBE0-D3(BJ)": 294.1, "r²SCAN-D4": 279.0, "ωB97M(2)": 318.9, "CCSD(T)": 319.8}, {"member": "GeCl3(NEt2) (Z = Cl)", "ωB97M-V": 293.4, "PBE0-D3(BJ)": 280.5, "r²SCAN-D4": 263.4, "ωB97M(2)": 310.5, "CCSD(T)": 313.1}, {"member": "Ge(NEt2)4 (Z = NEt2, diethylamido)", "ωB97M-V": 309.5, "PBE0-D3(BJ)": 284.5, "r²SCAN-D4": 259.6, "ωB97M(2)": 313.9}], "agreement": {"margin": 4.0, "all methods": {"on_each_member's_sign": {"agree": 4, "disagree": 0}, "on_each_pair's_order": {"agree": 2, "disagree": 0, "too_close_to_tell": 4}}, "PBE0-D3(BJ) against ωB97M-V": {"on_each_member's_sign": {"agree": 4, "disagree": 0}, "on_each_pair's_order": {"agree": 4, "disagree": 0, "too_close_to_tell": 2}, "mean_difference": -15.7, "mean_absolute_difference_as_percent_of_the_mean_size": 5.2, "mean_absolute_difference_in_changes_between_members_as_percent_of_their_mean_size": 51.3}, "r²SCAN-D4 against ωB97M-V": {"on_each_member's_sign": {"agree": 4, "disagree": 0}, "on_each_pair's_order": {"agree": 2, "disagree": 0, "too_close_to_tell": 4}, "mean_difference": -33.7, "mean_absolute_difference_as_percent_of_the_mean_size": 11.3, "mean_absolute_difference_in_changes_between_members_as_percent_of_their_mean_size": 83.9}, "ωB97M(2) against ωB97M-V": {"on_each_member's_sign": {"agree": 4, "disagree": 0}, "on_each_pair's_order": {"agree": 4, "disagree": 0, "too_close_to_tell": 2}, "mean_difference": 10.9, "mean_absolute_difference_as_percent_of_the_mean_size": 3.7, "mean_absolute_difference_in_changes_between_members_as_percent_of_their_mean_size": 44.9}, "CCSD(T) against ωB97M-V": {"on_each_member's_sign": {"agree": 3, "disagree": 0}, "on_each_pair's_order": {"agree": 3, "disagree": 0}, "mean_difference": 14.0, "mean_absolute_difference_as_percent_of_the_mean_size": 4.7, "mean_absolute_difference_in_changes_between_members_as_percent_of_their_mean_size": 37.7}}}, {"quantity": "the length of the bond that breaks, in Å", "methods_and_checks": ["Relaxed in PBE0-D3(BJ), in the DFT code. On 33 measured gas-phase bond lengths, PBE0-D3(BJ) is off by a mean of 0.009 Å (0.5%), and passes the marks that were set beforehand."], "members": [{"member": "GeH3(NEt2) (Z = H)", "PBE0-D3(BJ)": 1.84}, {"member": "GeMe3(NEt2) (Z = Me)", "PBE0-D3(BJ)": 1.843}, {"member": "GeCl3(NEt2) (Z = Cl)", "PBE0-D3(BJ)": 1.794}, {"member": "Ge(NEt2)4 (Z = NEt2, diethylamido)", "PBE0-D3(BJ)": 1.83}]}]}